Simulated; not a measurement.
{"formula": "Bi4ZnO9", "space_group": "P2/c", "property": "effective masses", "method": {"name": "r²SCAN without spin–orbit coupling or phonons, as the bare bands' conductivity masses, averaged over each edge's carriers at 300 K", "program": "The DFT code and BoltzTraP2 26.3.1", "known_error": "We have no test on bands as narrow as its holes', whose masses depend strongly on the functional, and whose real carriers often hop as small polarons, while in our tests the electrons' masses of 12 semiconductors were 8% off HSE06's."}, "notes": ["A carrier's mass is the harmonic mean over directions.", "The distance to the next band is the least at one k-point, among the states within 0.1 eV of the edge.", "Spin–orbit coupling on its heavy atoms can change the masses markedly.", "Coordinates of k are in the reciprocal axes of the conventional cell.", "The remaining notes are on the crystal's structure and ground state.", "The gap of an oxide of Zn, Cd, In or tetravalent Sn in r²SCAN is often half the real one."], "caution": "Some of these results are doubtful; see the notes after them.", "structure": {"cell": {"a": 8.088, "b": 5.689, "c": 11.117, "beta": 127.99}, "sites": [["Bi", "4g", 0.205, 0.1853, 0.0628], ["Bi", "4g", 0.3697, 0.2836, 0.8487], ["Zn", "2e", 0, 0.21, 0.25], ["O", "2f", 0.5, 0.0514, 0.25], ["O", "4g", 0.1211, 0.1455, 0.6118], ["O", "4g", 0.1686, 0.3783, 0.2039], ["O", "4g", 0.2404, 0.0011, 0.4133], ["O", "4g", 0.3099, 0.4538, 0.9993]], "relaxed_in": "r²SCAN", "starting_structure": "a calculated one from the Materials Project"}, "values": {"electron_mass_mₑ": 1.4, "electron_masses_by_direction_mₑ": {"at 12° from the normal to the bc plane": 0.77, "along b": 1.5, "at 12° from c": 4.1}, "electron_density_of_states_mass_mₑ": 2.2, "effective_density_of_conduction_states_at_300_K_per_cm3": 8.4e+19, "conduction_bottom_at": "near k = (0.37, 0.5, −0.78)", "distance_to_the_next_conduction_band_eV": 0.31, "hole_mass_mₑ": 4.7, "hole_masses_by_direction_mₑ": {"along b": 2.8, "at 12° from [101]": 4.5, "at 10° from [10−1]": 17}, "hole_density_of_states_mass_mₑ": 9.8, "effective_density_of_valence_states_at_300_K_per_cm3": 7.7e+20, "valence_top_at": "near k = (0.37, 0.5, −0.78)", "distance_to_the_next_valence_band_eV": 0.0}, "ground_state": {"method": "r²SCAN", "program": "dft", "energy_above_hull_meV_per_atom": 64, "magnetic_order": "none"}, "notes_on_the_results": {"notes": ["HSE06 puts the conduction bottom at zone-boundary point k = (0.5, 0.5, 0), so the electrons' masses may differ from these.", "HSE06 puts the valence top at zone-boundary point k = (0.5, 0.5, 0), so the holes' masses may differ from these.", "The remaining notes are on the crystal's structure and ground state.", "The crystal's relaxation moved far from the starting structure."]}, "run_times": {"this_property": ["r²SCAN single point with band energies, 6 runs (28 atoms, 24 k-points): from 18 s (bands at 40 k-points) to 44 s (bands at 320 k-points) on 16 vCPUs (AMD EPYC), summing to 3.5 min.", "r²SCAN single point with band energies (28 atoms, 24 k-points, bands at 2 k-points): 20 s on 4 vCPUs (AMD EPYC).", "BoltzTraP2, band interpolation and Boltzmann transport (28 atoms, 6 bands, 691 irreducible k-points): 18 s on 4 vCPUs (Intel Xeon).", "Together these used 58 vCPU-minutes."]}}